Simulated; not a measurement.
{"formula": "Li2Pb3Se4", "space_group": "C2/m", "property": "refractive index and optical absorption", "method": {"name": "r²SCAN with spin–orbit coupling, by independent particles, with the shift that would give HSE06's gap without the coupling, and without excitons, local fields or phonons", "program": "dft", "known_error": "In our tests it missed 15 measured gaps of compounds of Tl, Pb or Bi by 0.4 eV on average, mostly too low, and eight refractive indices were 4% too high."}, "notes": ["Each transition is smeared by 0.1 eV, which limits how well an onset is placed.", "The remaining notes are on the crystal's structure and ground state.", "Without spin–orbit coupling, the gap in r²SCAN+rVV10 of a compound of Pb, Bi or Po can be far wider than the real one, as it is in PbTe and Bi₂Te₃.", "With spin–orbit coupling a gap in r²SCAN+rVV10 is usually too narrow, so it needn't be nearer the real one than the gap without."], "values": {"refractive_index_at_long_wavelengths": 3.61, "electronic_permittivity": 13.0, "refractive_index_at_589_nm": 4.33, "refractive_index_at_589_nm_by_polarisation": {"at 3° from c": 3.93, "along b": 4.54, "nearly perpendicular to the bc plane": 4.51}, "birefringence_at_long_wavelengths": 0.156, "birefringence_at_589_nm": 0.604, "abbe_number": null, "onset_of_direct_absorption_at_1_per_μm_eV": 1.23, "onset_above_band_gap_eV": 0.13, "onset_of_direct_absorption_at_10_per_μm_eV": 1.61, "direct_absorption_at_589_nm_per_μm": 27, "efficiency_of_an_ideal_solar_cell_0.5_μm_thick_by_direct_absorption_percent": 30.0}, "structure": {"cell": {"a": 13.894, "b": 4.272, "c": 9.557, "beta": 127.44}, "sites": [["Li", "4i", 0.3134, 0, 0.6334], ["Pb", "2a", 0, 0, 0], ["Pb", "4i", 0.3852, 0, 0.2603], ["Se", "4i", 0.0854, 0, 0.3787], ["Se", "4i", 0.3138, 0, 0.9058]], "relaxed_in": "r²SCAN+rVV10", "starting_structure": "a calculated one from the Alexandria database"}, "ground_state": {"method": "r²SCAN+rVV10", "program": "dft", "energy_above_hull_meV_per_atom": 51, "magnetic_order": "none"}, "notes_on_the_results": {"notes": ["Every transition is moved up by 0.15 eV, which without the coupling would make the least direct gap 1.54 eV, as in HSE06. The coupling narrows r²SCAN's least direct gap by 0.43 eV, to 0.96 eV, which the shift makes 1.11 eV. It narrows r²SCAN's band gap by 0.42 eV, and the same change turns the 1.51 eV in HSE06 into 1.09 eV.", "Some polarisation reaches 1 per μm at 1.15 eV, and at 1.25 eV all of them do, a spread of 0.11 eV. The first polarisation lies perpendicular to the bc plane and the last at 11° from a, 49° apart.", "Up to 8 eV, the mean ε₂, smoothed by 0.1 eV, has a peak of 18 at 2.8 eV.", "Light of 589 nm lies above the direct gap, so the index there is the real part of a complex one, which we haven't tested and which can change fast with the wavelength. The mean index doesn't rise from 656 nm to 486, where it is 4.39 and 4.36, so it has no Abbe number.", "Sunlight (AM1.5G) offers 44.4 mA/cm² above the band gap of 1.09 eV, of which a film 500 nm thick on a mirror, with no reflection at its front, absorbs 40.8. With only the radiative loss of a perfect absorber with that gap, a film's efficiency would be 30.0%.", "Without the coupling, by the same functional and shift, absorption would reach 1 per μm at 1.64 eV, which is 0.13 eV above its band gap of 1.51 eV; the spread between polarisations would be 0.22 eV; at 589 nm the absorption would be 11 per μm and the index 4.14; a film's efficiency would be 27.9%."]}, "run_times": {"this_property": ["r²SCAN single point, 2 runs (9 atoms): 12 s (48 k-points) and 21 s (200 k-points) on 4 vCPUs (Intel Xeon).", "r²SCAN single point with band energies, 4 runs (9 atoms, 48 k-points): from 15 s (bands at 19 k-points) to 31 s (bands at 88 k-points) on 4 vCPUs (Intel Xeon), summing to 85 s.", "HSE06 single point with band energies (9 atoms, 81 k-points, bands at 10 k-points): 99 s on 16 vCPUs (Intel Xeon).", "r²SCAN+SOC single point with band energies (9 atoms, 48 k-points, with a search for the band edges over many further k-points): 12 s on 16 vCPUs (Intel Xeon).", "r²SCAN+SOC single point with independent-particle optics (9 atoms, 192 k-points, 1,536-point k-mesh for the optics, 196 bands): 7.7 min on 16 vCPUs (Intel Xeon).", "r²SCAN single point with independent-particle optics (9 atoms, 192 k-points, 1,536-point k-mesh for the optics, 98 bands): 61 s on 16 vCPUs (Intel Xeon).", "r²SCAN single point with independent-particle optics (9 atoms, 81 k-points, 98 bands, k·p interpolation between the k-points): 65 s on 4 vCPUs (Intel Xeon).", "Together these used 3.0 vCPU-hours."]}}